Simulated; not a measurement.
{"formula": "EuMg2Sb2", "space_group": "P-3m1", "property": "relaxed structure and ground state", "method": {"name": "RPBE", "program": "dft", "in_general": "The crystal is relaxed with density functional theory in a plane-wave PAW code, using RPBE, a GGA functional, with spin. DFT starts from a learned potential's guess (PET-MAD or PET-OMat) where that lies near the starting structure, and from the starting structure too where the guess goes far. A few collinear magnetic orders are tried wherever a moment survives, and the relaxation keeps the starting symmetry unless such an order lowers it. All this is at 0 K, for perfectly ordered crystals, without zero-point energy, spin–orbit coupling, a Hubbard U or long-range dispersion forces."}, "notes": ["Eu's 4f electrons are in the valence. Functionals often place such levels poorly, and we haven't tested RPBE on them."], "caution": "Some of these results are doubtful; see the notes after them.", "values": {"volume_Å3_per_atom": 30.84, "density_g_per_cm3": 4.78, "formation_energy_eV_per_atom": -0.744, "band_gap_eV": 0.0, "magnetic_order": "ferromagnetic", "net_spin_moment_μB_per_formula_unit": 7.0, "largest_atomic_spin_moment_μB": 6.89}, "structure": {"cell": {"a": 4.778, "c": 7.8}, "sites": [["Eu", "1a", 0, 0, 0], ["Mg", "2d", "1/3", "2/3", 0.3698], ["Sb", "2d", "1/3", "2/3", 0.748]], "relaxed_in": "RPBE", "starting_structure": "a measured one from the Crystallography Open Database", "before_relaxation": {"space_group": "P-3m1", "cell": {"a": 4.695, "c": 7.724}, "sites": [["Eu", "1a", 0, 0, 0], ["Mg", "2d", "1/3", "2/3", 0.3692], ["Sb", "2d", "1/3", "2/3", 0.7471]]}}, "measured": ["Measured at an unlisted temperature: a = 4.695 Å and c = 7.724 Å (Zeitschrift für Naturforschung B 57, 1270, 2002; COD 7222675). The relaxed volume is 4.6% larger. In the measured cell, the relaxed fractional coordinates put every atom within 0.01 Å of its measured place."], "notes_on_the_results": {"notes": ["Relaxed EuMg₂Sb₂: space group P-3m1, 5 atoms in the primitive cell, 30.84 Å³ per atom, 4.78 g/cm³", "Neighbours: Eu has 6 Sb at 3.39 Å and 6 Mg at 3.99 Å. Mg has 4 Sb (3 at 2.91 and 1 at 2.95 Å), 3 Mg at 3.43 Å and 3 Eu at 3.99 Å. Sb has 4 Mg (3 at 2.91 and 1 at 2.95 Å) and 3 Eu at 3.39 Å.", "Formation energy: −0.744 eV per atom, from hcp Eu (space group P6_3/mmc, ferromagnetic in RPBE; RPBE puts this form 24 meV per atom lower than bcc Eu), hcp Mg (space group P6_3/mmc) and rhombohedral Sb (space group R-3m).", "Magnetism: undecided, since the lowest states are too close to rank with confidence. One has opposed spins and no net moment, and the results here are for another, which is ferromagnetic, with a net moment of 7.00 μB per formula unit (μ₀M = 0.529 T). The moments within atomic spheres, whose radii are about 0.4 of each atom's shortest bond and so grow with it, are Eu 6.89 μB.", "This is the lowest state found from four collinear starts. On the structure relaxed from parallel spins, rougher runs with fewer k-points give the states these energies in meV per Eu, by the share of Eu–Eu pairs that are opposed: parallel, 0; none at 4.78 Å and all at 7.80 Å, +0.7; 2/3 at 4.78 Å and none at 7.80 Å, +7.5; 2/3 at 4.78 Å and all at 7.80 Å, +8.0. With the full k-points, and relaxed only where that promised a gain, the best other state lies 0.3 meV per Eu higher.", "Band gap (RPBE): none, as the valence and conduction bands overlap, by at least 0.07 eV. The density of states at the Fermi level, averaged over about 0.1 eV, is 0.10 per eV per atom. Its spin polarisation is 100%, in favour of the majority spin. It is a half-metal: the minority spin has a gap of 1.01 eV, with the Fermi level 0.81 eV above the gap's lower edge."]}, "run_times": {"this_calculation": ["RPBE single point, 8 runs (spin-polarised): from 4 s (5 atoms, 75 k-points) to 13 s (5 atoms, 864 k-points) on 4 vCPUs (AMD EPYC), summing to 67 s.", "RPBE single point (10 atoms, 432 k-points, spin-polarised): 9 s on 16 vCPUs (AMD EPYC).", "RPBE relaxation (5 atoms, 288 k-points, spin-polarised, 5 steps): 10 s on 4 vCPUs (AMD EPYC).", "RPBE single point with band energies, 2 runs (5 atoms, 864 k-points, spin-polarised): 11 s (bands at 190 k-points) and 11 s (bands at 584 k-points) on 16 vCPUs (AMD EPYC).", "RPBE single point with band energies, 4 runs (5 atoms, 864 k-points, spin-polarised): from 10 s to 11 s (both of those: bands at 15 k-points) on 4 vCPUs (AMD EPYC), summing to 42 s.", "Together these used 16 vCPU-minutes."]}}